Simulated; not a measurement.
{"formula": "KInBr3", "space_group": "P-3", "property": "Seebeck coefficient against doping and temperature", "of": {"carriers": "electrons"}, "method": {"name": "Boltzmann equation at a constant relaxation time, on r²SCAN's bands with spin–orbit coupling and without rVV10", "program": "The DFT code and BoltzTraP2 26.3.1", "known_error": "In our only tests with gaps over 1 eV in r²SCAN, on three oxides and TiCoSb, whose gaps reach 2.2 eV, it fell short of all 14 measured coefficients, typically by a third. Our checks add no k-points between the lines that a note describes, so a value can occasionally be off by several times what they show, above all where many bands cross near an edge, as in a supercell."}, "notes": ["Each mass is that of one parabolic band with as many electrons and the same conductivity or Seebeck coefficient.", "The values without an axis are for grains of all orientations side by side.", "While one sign of carrier conducts, the coefficient depends on how the relaxation time changes with energy, and not on its length. The second set of values has scattering in proportion to the density of states, which in doped crystals missed measurements by more, nearly always falling short, and sometimes had the wrong sign.", "The highest power factor is sought among the dopings of 10¹⁷ to 10²¹ per cm³ that give the coefficient the carriers' own sign, and leave the Fermi level within 0.5 eV of the gap.", "Doping only moves the Fermi level in the static crystal's bands, which is crude at 10²¹ per cm³. Phonon drag and polarons are left out, and whether the crystal can be so doped or so heated isn't calculated.", "The remaining notes are on the crystal's structure and ground state.", "The gap of a halide in r²SCAN+rVV10 is typically 25 to 35% too narrow, by our tests."], "values": {"net_doping_per_cm3": [1e+18, 1e+19, 1e+20, 1e+21], "seebeck_coefficient_microvolt_per_K": {"300 K": [-484, -289, -119, -15], "600 K": [-576, -378, -190, -27], "900 K": [-623, -425, -230, -47]}, "seebeck_coefficient_with_scattering_by_density_of_states_microvolt_per_K": {"300 K": [-430, -236, -71, 29], "600 K": [-515, -318, -130, 27], "900 K": [-566, -368, -174, 6]}, "seebeck_coefficient_by_axis_microvolt_per_K": {"a": {"300 K": [-484, -289, -118, -11], "600 K": [-575, -378, -189, -29], "900 K": [-623, -425, -231, -53]}, "c": {"300 K": [-484, -290, -119, -18], "600 K": [-577, -379, -191, -26], "900 K": [-623, -425, -230, -41]}}, "conductivity_over_relaxation_time_1e18_per_ohm_m_s": {"300 K": [0.03, 0.29, 2.7, 14], "600 K": [0.024, 0.24, 2.2, 11], "900 K": [0.018, 0.18, 1.7, 9.1]}, "conductivity_over_relaxation_time_by_axis_1e18_per_ohm_m_s": {"a": {"300 K": [0.021, 0.2, 1.8, 9.2], "600 K": [0.017, 0.16, 1.5, 7.5], "900 K": [0.012, 0.12, 1.1, 6.2]}, "c": {"300 K": [0.048, 0.47, 4.3, 23], "600 K": [0.039, 0.39, 3.6, 19], "900 K": [0.029, 0.29, 2.7, 15]}}, "fermi_level_above_the_conduction_band_bottom_eV": {"300 K": [-0.08, -0.02, 0.07, 0.27], "600 K": [-0.23, -0.1, 0.03, 0.25], "900 K": [-0.4, -0.22, -0.03, 0.22]}, "conductivity_mass_in_electron_masses": {"300 K": [0.95, 0.96, 1.1, 2.0], "600 K": [1.2, 1.2, 1.3, 2.5], "900 K": [1.6, 1.6, 1.7, 3.1]}, "seebeck_mass_in_electron_masses": {"300 K": [0.93, 0.93, 0.96, 0.5], "600 K": [0.95, 0.95, 0.95, 0.46], "900 K": [0.91, 0.91, 0.89, 0.52]}, "highest_power_factor_over_relaxation_time_1e10_W_per_m_K2_s": {"300 K": 3.8, "600 K": 8.1, "900 K": 9.4}, "doping_at_that_power_factor_per_cm3": {"300 K": 7e+19, "600 K": 1e+20, "900 K": 2e+20}, "seebeck_coefficient_at_that_power_factor_microvolt_per_K": {"300 K": -143, "600 K": -167, "900 K": -186}, "gap_of_these_bands_eV": 2.81}, "structure": {"cell": {"a": 8.469, "c": 10.733}, "sites": [["K", "2c", 0, 0, 0.2379], ["K", "2d", "1/3", "2/3", 0.3714], ["In", "2d", "1/3", "2/3", 0.7428], ["In", "2d", "1/3", "2/3", 0.997], ["Br", "6g", 0.086, 0.3898, 0.1243], ["Br", "6g", 0.0956, 0.3811, 0.6193]], "relaxed_in": "r²SCAN+rVV10", "starting_structure": "a calculated one from the Materials Project"}, "ground_state": {"method": "r²SCAN+rVV10", "program": "dft", "energy_above_hull_meV_per_atom": 0, "magnetic_order": "none"}, "notes_on_the_results": {"notes": ["The bands have a gap of 2.81 eV, against a gap of 2.82 eV without spin–orbit coupling.", "Within 0.3 eV of their bottom, the conduction bands have minima at A (one valley). Valleys with a barrier of under 15 meV between them count as one. Where two bands cross, the interpolation can make the crossing look like a valley.", "The sums count the calculated bands' states within 1.2 eV of the band edges, with BoltzTraP2's limit on the Fermi function's argument (fd._FD_XMAX) set to 60. For the second set, our script finds the mean squared velocity at each energy in bins of 0.005 meV, on up to eight randomly shifted k-meshes.", "BoltzTraP2 interpolated the bands from 194 k-points that symmetry leaves distinct, and misses further points near the edges by about 1 meV. The crystal's lattice planes lie up to 10.7 Å apart, so each k-point near a band edge was put on a line of 16 across the zone, at right angles to those planes. As a check, the sums were repeated with lines of half as many, and with a Fourier series that is smoother from one line to the next, each time with other random shifts. That changes the given tables of Seebeck coefficients and conductivities by 1% or less, with a coefficient's size taken as at least 86 μV/K and at most 500."]}, "run_times": {"this_property": ["r²SCAN single point (20 atoms, 18 k-points): 10 s on 4 vCPUs (AMD EPYC).", "r²SCAN single point (20 atoms, 72 k-points): 9 s on 16 vCPUs (AMD EPYC).", "r²SCAN single point with band energies, 2 runs (20 atoms, 18 k-points): 9 s (bands at 14 k-points) and 15 s (bands at 37 k-points) on 16 vCPUs (AMD EPYC).", "r²SCAN single point with band energies (20 atoms, 18 k-points, bands at 7 k-points): 14 s on 4 vCPUs (AMD EPYC).", "r²SCAN+SOC single point with band energies, 2 runs (20 atoms, 18 k-points): 17 s (bands at 16 k-points) and 41 s (bands at 43 k-points) on 16 vCPUs (AMD EPYC).", "r²SCAN+SOC single point with band energies (20 atoms, 18 k-points, bands at 169 k-points): 7.7 min on 16 vCPUs (Intel Xeon).", "BoltzTraP2, band interpolation and Boltzmann transport, 3 runs (20 atoms, 16 bands): from 17 s to 22 s (both of those: 194 irreducible k-points) on 4 vCPUs (AMD EPYC), summing to 57 s.", "BoltzTraP2, band interpolation and search for valleys (20 atoms, 16 bands, 31 irreducible k-points): 2 s on 4 vCPUs (AMD EPYC).", "Together these used 2.5 vCPU-hours."]}}